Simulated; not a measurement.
{"formula": "Rh2Se3", "space_group": "Pbcn", "property": "relaxed structure and formation energy", "method": {"name": "r²SCAN", "program": "dft", "known_error": "On compounds other than oxides and halides in our tests, it missed measured formation enthalpies by 0.06 eV per atom and volumes by 1.6% on average. Its competing phases and elements may have used one too. Put on one zero, their energies agreed within 0.13 meV per atom in nine of ten, but about one magnetic run in fifty ended in another state."}, "notes": ["A learned potential took the relaxation's first steps, and DFT finished it. No distortion of lower symmetry was looked for, except any that an order of spins or orbitals brings, so the crystal may be unstable against one.", "The hull is built from a list of measured and predicted phases of these elements, in the same method. Most of those were relaxed by a learned potential and then loosely by DFT, which in a few left the potential's cell as it was.", "In our tests the cohesive energies of 22 transition metals missed by 0.4 eV per atom on average, and a compound carries its elements' errors in proportion.", "A label such as Se1 counts that element's sites, in the structure's order.", "The formation energy is relative to fcc Rh and trigonal Se."], "caution": "Some of these results are doubtful; see the notes after them.", "values": {"formation_energy_eV_per_atom": -0.512, "energy_above_hull_meV_per_atom": 0, "cohesive_energy_eV_per_atom": 4.2, "band_gap_eV": 0.0, "states_at_fermi_level_per_eV_per_atom": 0.06, "unenhanced_sommerfeld_coefficient_mJ_per_K2_per_mol_of_atoms": 0.15, "density_g_per_cm3": 8.02, "volume_Å3_per_atom": 18.33, "magnetic_order": "none", "dimensions_of_bonding": 3, "is_polar": false, "nearest_neighbours_Å": {"Rh–Se": 2.44}, "neighbours": {"Rh": "6 Se at 2.44 to 2.54 Å [RhSe₆ octahedron, angles 79 to 108°]", "Se1": "4 Rh (2 at 2.44 and 2 at 2.54 Å)", "Se2": "4 Rh at 2.47 to 2.53 Å"}, "shortest_distances_of_other_pairs_Å": {"Rh–Rh": 3.39}, "lowest_mixture_of_other_formulas": [{"formula": "Rh3Se4", "space_group": "C2/m", "share_of_atoms": 0.7, "formation_energy_eV_per_atom": -0.495, "structure_is_by_analogy": true}, {"formula": "RhSe2", "space_group": "Pnma", "share_of_atoms": 0.3, "formation_energy_eV_per_atom": -0.517, "structure_is_from": "the Materials Project"}], "energy_above_that_mixture_meV_per_atom": -11}, "structure": {"cell": {"a": 8.958, "b": 6.328, "c": 6.468}, "sites": [["Rh", "8d", 0.1065, 0.248, 0.0337], ["Se", "4c", 0, 0.5472, 0.25], ["Se", "8d", 0.1515, 0.1096, 0.3949]], "relaxed_in": "r²SCAN", "before_relaxation": {"source": "a calculated one from the Materials Project", "space_group": "Pbcn", "cell": {"a": 8.959, "b": 6.335, "c": 6.469}, "sites": [["Rh", "8d", 0.1067, 0.2481, 0.0332], ["Se", "4c", 0, 0.5467, 0.25], ["Se", "8d", 0.1512, 0.1097, 0.3946]]}}, "notes_on_the_results": {"notes": ["The states at the Fermi level are averaged over about 0.1 eV. Its bands overlap so little that this average may be what gives it most of them, so they and the Sommerfeld coefficient are only rough.", "Through its 6 Se, Rh shares a face with 1 Rh, edges with 2 Rh, and corners with 11 Rh (Rh–Se–Rh 110 to 132°).", "Another structure of this formula, one built by analogy with a form of Rh₂S₃, in space group R-3c, lies 6 meV per atom above the crystal.", "The relaxed crystal is itself among the listed phases, one from the Materials Project, and the Materials Project or the COD lists a sample in its space group.", "No lower state came from starting with parallel spins.", "It has no gap, as the valence and conduction bands overlap, by at least 0.10 eV.", "Its bands, in r²SCAN, touch or overlap only slightly, and that functional can close a real gap."]}, "run_times": {"relaxation_and_ground_state": ["r²SCAN single point, 2 runs (20 atoms): 23 s (96 k-points, light settings) and 26 s (24 k-points, spin-polarised) on 4 vCPUs (AMD EPYC).", "r²SCAN single point, 3 runs (20 atoms): from 14 s (240 k-points) to 16 s (96 k-points, spin-polarised, light settings) on 16 vCPUs (AMD EPYC), summing to 44 s.", "r²SCAN relaxation, 2 runs (20 atoms): 13 s (72 k-points, 5 steps) and 16 s (96 k-points, 3 steps) on 16 vCPUs (AMD EPYC).", "r²SCAN single point with band energies, 4 runs (20 atoms, 144 k-points): from 13 s (bands at 32 k-points) to 47 s (bands at 376 k-points) on 16 vCPUs (AMD EPYC), summing to 1.8 min.", "Together these used 51 vCPU-minutes."]}}